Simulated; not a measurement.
{"formula": "In2AsP", "space_group": "R3m", "property": "surface energy and band edges", "of": {"face": "(1 0 -1 1)", "terminations": ["In, with P at 1.34 Å beneath it as cut", "As, with In at 1.36 Å beneath it as cut"]}, "method": {"name": "r²SCAN+rVV10 on a slab", "program": "dft"}, "notes": ["The cut breaks 6.7 In–As (2.61 to 2.63 Å) and 3.4 In–P (2.57 Å) bonds per nm², for the two new faces together.", "The slab's two sides differ, so its energy and stress are their means, and any pair of numbers is in the order of the terminations.", "The slab is bare and stoichiometric. A learned potential (PET-OMat) chose its cut."], "caution": "Some of these results are doubtful; see the notes after them.", "values": {"mean_surface_energy_J_per_m2": null, "ionisation_energy_eV": null, "electron_affinity_eV": null}, "structure": {"cell": {"a": 4.23, "c": 20.728}, "sites": [["In", "3a", 0, 0, 0], ["In", "3a", 0, 0, 0.4955], ["As", "3a", 0, 0, 0.6224], ["P", "3a", 0, 0, 0.1231]], "relaxed_in": "r²SCAN+rVV10", "starting_structure": "a calculated one from the Alexandria database", "slab": {"atoms": 24, "thickness_A": 21.6, "surface_cell": {"a": 4.23, "b": 7.33, "gamma": 106.8}}}, "ground_state": {"method": "r²SCAN+rVV10", "program": "dft", "energy_above_hull_meV_per_atom": 6, "magnetic_order": "none"}, "notes_on_the_results": {"notes": ["As cut, the slab seems to have an electric field inside, from a polar cut or from charge that passes between its sides, and it wasn't relaxed. Another termination of this face needn't have one. Such a field tilts a slab's levels, and makes its energy depend on its thickness. So its figures are unreliable, and none is given as a value.", "The remaining notes are on the crystal's structure and ground state.", "At its size, the gap in r²SCAN+rVV10 is typically 20 to 40% too narrow, by our tests, and can be under half the real one."], "on_the_method": {"known_error": "None applies, since it gives no value."}}, "run_times": {"this_property": ["The learned potential PET-OMat, first guess at the structure, which DFT may not use (4 atoms): 13 s on 4 vCPUs (AMD EPYC).", "The learned potential PET-OMat, screening and relaxations of candidate slabs, 5 runs (at most 128 atoms): from 31 s (1 face) to 3.4 min (12 faces) on 16 vCPUs (AMD EPYC), summing to 6.0 min.", "r²SCAN+rVV10 relaxation in a fixed cell, 4 runs (cell with vacuum): from 45 s (40 atoms, 16 k-points, 5 steps) to 55 s (40 atoms, 12 k-points, 5 steps) on 16 vCPUs (AMD EPYC), summing to 3.3 min.", "r²SCAN+rVV10 single point, 20 runs: from 16 s (12 atoms, 169 k-points, cell with vacuum) to 3.4 min (48 atoms, 56 k-points, cell with vacuum) on 16 vCPUs (AMD EPYC), summing to 19 min.", "r²SCAN+rVV10 single point, 11 runs: from 10 s (4 atoms, 256 k-points) to 82 s (4 atoms, 1,872 k-points) on 4 vCPUs (AMD EPYC), summing to 5.3 min.", "r²SCAN+rVV10 single point with band energies, 2 runs (40 atoms, cell with vacuum): 59 s (16 k-points, bands at 20 k-points) and 64 s (21 k-points, bands at 21 k-points) on 16 vCPUs (AMD EPYC).", "r²SCAN+rVV10 single point with band energies (4 atoms, 196 k-points, bands at 1 k-point): 6 s on 4 vCPUs (AMD EPYC).", "HSE06 single point with band energies (4 atoms, 196 k-points, bands at 2 k-points): 22 s on 16 vCPUs (AMD EPYC).", "HSE06 single point, 2 runs (28 atoms, cell with vacuum): 5.5 min (9 k-points) and 12 min (8 k-points) on 16 vCPUs (AMD EPYC).", "Together these used 13 vCPU-hours.", "These runs were for 8 cuts of its faces together."]}}